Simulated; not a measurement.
{"formula": "CaP2N4", "space_group": "Cc", "property": "band gap under pressure", "method": {"name": "r²SCAN, from cells of slightly less and more volume with the shape and atoms relaxed, at 0 K", "program": "dft", "known_error": "In our tests of r²SCAN on nine mostly stiff crystals without moments, the gap's dE/d ln V was on average 1.0 eV from the measured one and its dE/dP 7 meV per GPa, though a soft crystal's error per GPa can be many times that."}, "notes": ["The remaining notes are on the crystal's structure and ground state.", "The gap in r²SCAN is typically 20 to 30% too narrow, by our tests."], "caution": "The crystal's structure or ground state is in some doubt; see the notes after the results.", "structure": {"cell": {"a": 6.896, "b": 11.502, "c": 5.325, "beta": 129.46}, "sites": [["Ca", "4a", 0, 0.1299, 0], ["P", "4a", 0.0099, 0.4793, 0.1313], ["P", "4a", 0.3095, 0.1853, 0.7864], ["N", "4a", 0.0294, 0.2367, 0.591], ["N", "4a", 0.1848, 0.492, 0.0233], ["N", "4a", 0.2685, 0.0626, 0.9044], ["N", "4a", 0.3978, 0.1561, 0.5649]], "relaxed_in": "r²SCAN", "starting_structure": "a guess, made by putting other elements into another crystal's structure, and relaxing or resizing it with learned potentials"}, "values": {"gap_slope_with_pressure_meV_per_GPa": 28.4, "gap_slope_with_log_volume_eV": -3.18, "least_direct_gap_slope_with_log_volume_eV": -3.02, "hydrostatic_bulk_modulus_GPa": 112}, "ground_state": {"method": "r²SCAN", "program": "dft", "energy_above_hull_meV_per_atom": 77, "band_gap_eV": 4.08, "magnetic_order": "none"}, "notes_on_the_results": {"notes": ["With 2% less and more volume (steps of 0.02 in ln V), and the shape and atoms relaxed, the pressure changes by +2.40 and −2.09 GPa, which is a bulk modulus of 112 GPa. Each 1% of volume changes a by 0.49%, b by 0.50% and c by 0.28%, and the angles too.", "The r²SCAN gap changes by +64 meV when squeezed and by −64 meV when stretched, so dE/d ln V is −3.18 eV and dE/dP is 28.4 meV per GPa.", "The least direct gap changes by +60 meV when squeezed and by −61 meV when stretched, so its dE/d ln V is −3.02 eV and its dE/dP is 26.9 meV per GPa.", "The remaining notes are on the crystal's structure and ground state.", "The crystal lies 77 meV per atom above another structure of this formula, one from our own calculations in space group Ama2."]}, "run_times": {"this_property": ["r²SCAN relaxation in a fixed cell, 9 runs (14 atoms, 245 k-points): from 14 s (3 steps) to 34 s (6 steps) on 16 vCPUs (AMD EPYC), summing to 3.0 min.", "r²SCAN single point with band energies, 3 runs (14 atoms, 60 k-points): from 16 s (bands at 45 k-points) to 21 s (bands at 69 k-points) on 4 vCPUs (AMD EPYC), summing to 58 s.", "Together these used 52 vCPU-minutes."]}}